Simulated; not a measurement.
{"formula": "Zr5C4", "space_group": "R-3m", "property": "surface energy and work function", "of": {"face": "(1 0 -1 1)", "termination": "Zr, with C at 0.88 Å, Zr at 1.74 Å, C at 2.61 Å, Zr at 2.89 Å, Zr at 3.48 Å, C at 3.77 Å and C at 4.34 Å beneath it as cut"}, "method": {"name": "r²SCAN on a slab", "program": "dft", "known_error": "In our r²SCAN tests on four faces of Fe and Ni, work functions were 0.25 to 1.0 eV too low, and Fe's mean surface energy matched measurement; other magnets' are untested."}, "notes": ["The slab was started in the crystal's magnetic order, and no other was tried at the face.", "The surface stress is rough: in our test on one face of a metal, it went from 0.8 to 1.9 N/m with the mesh and the thickness.", "The cut isn't flat, but goes round some atoms.", "The cut breaks 55.2 Zr–Zr (3.27 to 3.51 Å) and 17.7 Zr–C (2.25 to 2.44 Å) bonds per nm², for the two new faces together.", "The slab is bare and stoichiometric. A learned potential (PET-OMat) chose its cut and starting positions, from which r²SCAN relaxed it, with its middle held. A reconstruction may have been missed, and no other thickness was tried."], "caution": "The crystal's structure or ground state is in some doubt; see the notes after the results.", "structure": {"cell": {"a": 3.348, "c": 40.501}, "sites": [["Zr", "3a", 0, 0, 0], ["Zr", "6c", 0, 0, 0.2028], ["Zr", "6c", 0, 0, 0.3986], ["C", "6c", 0, 0, 0.1021], ["C", "6c", 0, 0, 0.2995]], "relaxed_in": "r²SCAN", "starting_structure": "a calculated one, made by putting other elements into a structure from the Materials Project or the Crystallography Open Database and relaxing it with the learned potential PET-OMat", "slab": {"atoms": 36, "thickness_A": 11.6, "surface_cell": {"a": 3.35, "b": 13.64, "gamma": 97.1}}}, "values": {"surface_energy_J_per_m2": 2.77, "work_function_eV": 3.4, "tensile_surface_stress_averaged_over_directions_N_per_m": 2.3, "outer_atoms_move_out_from_slab_middle_A": {"Zr": -0.21}}, "ground_state": {"method": "r²SCAN", "program": "dft", "energy_above_hull_meV_per_atom": 51, "magnetic_order": "ferromagnetic", "kind_of_order_is_decided_in_this_method": false}, "notes_on_the_results": {"notes": ["The remaining notes are on the crystal's structure and ground state.", "The magnetic order is undecided, since the lowest states are too close to rank with confidence. DFT often gives a metal weak moments that the real one lacks, so this one's may not be real."]}, "run_times": {"this_property": ["The learned potential PET-OMat, first guess at the structure, which DFT may not use (9 atoms): 10 s on 4 vCPUs (Intel Xeon).", "The learned potential PET-OMat, screening and relaxations of candidate slabs, 3 runs (at most 96 atoms): from 44 s (1 face) to 90 s (14 faces) on 16 vCPUs, summing to 3.0 min.", "r²SCAN relaxation in a fixed cell (9 atoms, 121 k-points, spin-polarised, cell with vacuum, 4 steps): 12 s on 4 vCPUs (AMD EPYC 9R45).", "r²SCAN single point, 2 runs (9 atoms, spin-polarised): 25 s (289 k-points, cell with vacuum) and 95 s (1,445 k-points) on 4 vCPUs (Intel Xeon).", "r²SCAN relaxation in a fixed cell, 2 runs (36 atoms, 33 k-points, spin-polarised, cell with vacuum): 6.6 min (14 steps) and 6.7 min (7 steps) on 16 vCPUs (AMD EPYC).", "r²SCAN single point, 4 runs (spin-polarised): from 72 s (9 atoms, 1,632 k-points) to 2.7 min (36 atoms, 68 k-points, cell with vacuum) on 16 vCPUs (AMD EPYC), summing to 7.4 min.", "Together these used 6.5 vCPU-hours.", "These runs were for 3 cuts of its faces together."]}}